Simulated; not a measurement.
{"material": "amorphous Ti₇₉Pb₂₁ oxide", "nominal_atomic_percent": {"O": 64.16, "Pb": 7.53, "Ti": 28.32}, "how_its_cells_were_made": "The learned potential PET-MAD-S 1.6 cooled 6 melts of about 99 atoms (starting temperature 3000 to 3600 K) at 66 to 80 K/ps, with its pressure corrected to DFT's, to 45% of their starting temperature, and then to 300 K in a few ps. VASP, in r²SCAN+rVV10 without spin, then relaxed each glass's atoms and volume at 0 K. Springs kept the hot anions from pairing. So fast a quench leaves more disorder than a real glass has, and the composition may really crystallise or unmix.", "cells": 6, "density": {"method": "The volume that VASP's r²SCAN+rVV10 gave after the learned potential's quench.", "known_error": "It was 4% from the measured density (root mean square) in 45 oxide glasses and dense films.", "g_per_cm3": 5.12}, "thermal_conductivity": {"method": "Calculated by the harmonic theory of Allen and Feldman, in r²SCAN+rVV10 without spin, by our plane-wave PAW DFT code. That relaxed each cell's atoms again at its volume, to 0.003 eV/Å, and found its force constants by perturbation theory, at 500 eV and Γ. They were interpolated to 4×4×4 wavevectors, with the long-ranged forces of the Born charges. A mode's diffusivity sums its couplings to the others by the heat flux, and we gave that sum's delta function a Gaussian's standard deviation of 1.1 to 1.2 meV, which is four spacings of the lower half of the modes. The modes have Bose–Einstein statistics, and the structure is frozen at every temperature. Anharmonicity, the long free paths of sound waves, any electrons' heat and a film's interfaces are left out.", "known_error": "It usually reads low, and it failed its check on films. For about 55 bulk oxide glasses at room temperature, it gave a median 0.8 of the measured value, and 0.65 to 1.1 for eight in ten. About a quarter of those were measured as diffusivities, which we multiplied by our own heat capacities. For 19 oxide and nitride films the median was 0.8 too, but that range was 0.5 to 1.6, and it predicted the changes between one laboratory's films no better than assuming none. In–Zn and In–Ga–Zn oxides read 0.45 to 0.75, and no oxide of Hf or Zr could be checked. Other temperatures are nearly unchecked, and the cold values can be much lower still, as Si₃N₄'s was at 100 K.", "numerical_tests": "In tests on three to fourteen oxide cells each, other k-points, a higher cutoff or HSE06 moved the value at 300 K by under 2%. Twice the atoms moved Al₂O₃'s by 2%, and SiO₂'s by −1 ± 8%. VASP's force constants, with our own sum, agreed within 3% in two cells.", "cautions": ["Some of these results are doubtful; see the notes after them."], "at_300_k_w_per_m_k": 0.912, "its_standard_error_over_the_cells": 0.01, "by_cell_at_300_k_w_per_m_k": {"1": 0.916, "2": 0.922, "3": 0.924, "4": 0.879, "5": 0.884, "6": 0.945}, "thermal_diffusivity_at_300_k_mm2_per_s": 0.375, "by_temperature_w_per_m_k": {"100 K": 0.415, "150 K": 0.605, "200 K": 0.743, "250 K": 0.841, "300 K": 0.912, "400 K": 1.0, "500 K": 1.05, "600 K": 1.08}, "notes_on_the_results": {"cautions": ["In cell 2, some interpolated modes away from Γ are imaginary, and are left out."]}}, "minimum_thermal_conductivity": {"method": "Cahill and Pohl's formula, for comparison, with the speeds of sound from Voigt's averages of VASP's r²SCAN+rVV10 elastic constants. For those a learned potential proposed how the ions follow a strain.", "known_error": "For about 75 oxides and nitrides, the value at 300 K was a median 1.0 times the measured one, and 0.7 to 1.6 for eight in ten. Such cells' Young's moduli average about a fifth under the measured ones, so the speeds are probably a tenth low.", "longitudinal_and_transverse_speeds_km_per_s": [5.09, 2.62], "at_300_k_w_per_m_k": 0.94, "at_high_temperature_w_per_m_k": 1.1}, "thermodynamics": {"method": "Our harmonic sums over the same r²SCAN+rVV10 modes of our DFT code, at constant volume.", "known_error": "They weren't checked against measurements. They leave out anharmonicity, expansion, the glass transition and the configurational entropy.", "heat_capacity_j_per_g_k": {"100 K": 0.196, "150 K": 0.296, "200 K": 0.374, "250 K": 0.432, "300 K": 0.475, "400 K": 0.53, "500 K": 0.562, "600 K": 0.581}, "vibrational_entropy_at_300_k_j_per_k_and_mole_of_atoms": 20.3, "zero_point_energy_mev_per_atom": 68.9}, "vibrations": {"method": "Our sums over the same harmonic r²SCAN+rVV10 modes and Allen–Feldman diffusivities of our DFT code, with the cells pooled. A participation ratio is 1 where all atoms share a mode's energy equally.", "known_error": "They weren't checked against measurements. In four cells of various glasses, VASP's wavenumbers agreed within about 5 cm⁻¹ (root mean square). So small a cell describes the lowest band poorly, and overstates a localised mode's participation ratio.", "columns": ["per cent of the modes", "their mean diffusivity in mm²/s", "per cent of the conductivity at 300 K", "their mean participation ratio at Γ", "per cent of the infrared intensity at Γ, by the Born charges of every cell"], "by_wavenumber_per_cm": {"0 to 50": [3.5, 0.438, 5.3, 0.07, 0.3], "50 to 100": [7.5, 0.338, 8.8, 0.16, 1.4], "100 to 150": [7.1, 0.493, 12.1, 0.45, 1.8], "150 to 200": [8.2, 0.464, 12.7, 0.45, 2.9], "200 to 250": [8.7, 0.424, 11.9, 0.45, 6.3], "250 to 300": [8.6, 0.404, 10.7, 0.45, 7.7], "300 to 350": [8.0, 0.373, 8.7, 0.45, 9.3], "350 to 400": [7.1, 0.349, 6.8, 0.42, 9.4], "400 to 450": [6.7, 0.311, 5.3, 0.39, 9.5], "450 to 500": [6.5, 0.295, 4.5, 0.36, 9.9], "500 to 550": [5.8, 0.281, 3.5, 0.36, 12.0], "550 to 600": [5.0, 0.295, 2.9, 0.33, 8.6], "600 to 650": [4.5, 0.289, 2.3, 0.32, 9.5], "650 to 700": [2.9, 0.274, 1.3, 0.29, 3.9], "700 to 750": [2.3, 0.285, 0.9, 0.27, 2.1], "750 to 800": [2.9, 0.302, 1.1, 0.23, 2.1], "800 to 850": [2.4, 0.285, 0.8, 0.19, 1.5], "850 to 900": [1.6, 0.185, 0.3, 0.11, 1.2], "900 to 950": [0.6, 0.135, 0.1, 0.06, 0.6]}}, "dielectric_response": {"method": "Perturbation theory in r²SCAN+rVV10 by our DFT code, on a shifted 2×2×2 mesh, with the ions' part from the harmonic modes at Γ. One soft mode can dominate that part in a cell, so these are medians over every cell.", "known_error": "These weren't themselves checked against measurements. In 356 oxide cells both constants were a median 2% above those of a method in VASP, whose static constant erred by about 25% against measured oxides. That one was 1.6 to 1.8 times too high for five of nine films with much La or Zr, and only 0.4 to 0.6 of the four highest measured constants, those of Nb₂O₅, SrTa₂O₆, LaLuO₃ and a bismuth borate.", "electronic_dielectric_constant": 5.35, "static_dielectric_constant": 32.4, "mean_born_charges_e": {"O": -2.66, "Pb": 3.43, "Ti": 5.11}}, "run_times": ["r²SCAN+rVV10 relaxation, perturbation theory with a field and Allen–Feldman sums in our DFT code, 6 runs (98 to 100 atoms): 507 to 652 s each on 16 vCPUs (AMD EPYC)."]}